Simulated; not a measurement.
{"formula": "Zn3O(SO4)2", "space_group": "P2_1/m", "property": "point defect", "of": {"defect": "O vacancy", "site": ["O", "2e", 0.9775, 0.25, 0.506]}, "method": {"name": "r²SCAN supercell at one k-point, searched from several starting structures in PBEsol, corrected for its size, and set against HSE06's band edges", "program": "VASP 6.6.1, with our DFT code for the band edges and the permittivity, and pydefect 0.10.1 for the correction", "known_error": "Seven anion vacancies' levels were 0.6 eV from measured ones on average; formation energies were 0.5 eV off for Schottky and Frenkel pairs, nearly all in halides, and a like calculation of neutral oxygen vacancies was 0.8 eV off."}, "notes": ["The remaining notes are on the crystal's structure and ground state.", "The gap in r²SCAN is typically 20 to 30% too narrow, by our tests."], "caution": "Some of these results are doubtful; see the notes after them.", "structure": {"cell": {"a": 7.397, "b": 6.651, "c": 7.934, "beta": 117.83}, "sites": [["Zn", "2a", 0, 0, 0], ["Zn", "2e", 0.1662, 0.25, 0.7778], ["Zn", "2e", 0.3743, 0.25, 0.2572], ["S", "2e", 0.5556, 0.25, 0.7143], ["S", "2e", 0.8489, 0.25, 0.3], ["O", "2e", 0.1301, 0.25, 0.008], ["O", "2e", 0.3983, 0.25, 0.5135], ["O", "2e", 0.4529, 0.25, 0.8351], ["O", "2e", 0.6333, 0.25, 0.2556], ["O", "2e", 0.9775, 0.25, 0.506], ["O", "4f", 0.1085, 0.5698, 0.7869], ["O", "4f", 0.3108, 0.5703, 0.2422]], "relaxed_in": "r²SCAN", "starting_structure": "a measured one from the Crystallography Open Database"}, "values": {"host_band_gap_eV": 5.62, "stable_charges": [2, 0], "further_charges_may_be_stable": true, "transition_levels": [{"charges": "+2/0", "above_valence_band_eV": 1.8, "below_conduction_band_eV": 3.81}], "formation_energy_with_fermi_level_at_valence_band_top_eV": {"+2": -2.64, "+1": -0.61, "0": 0.97}, "formation_energy_with_fermi_level_in_mid_gap_eV": 0.97, "growth_for_these_energies": {"favours_the_defect": "most", "chemical_potentials_from_elements_at_0_K_eV": {"O": -1.86}, "in_equilibrium_with": ["the phases into which the crystal would decompose, in its place", "solid ZnSO₄ (structure by analogy)", "solid ZnS from the Materials Project"]}, "opposite_growth": {"chemical_potentials_from_elements_at_0_K_eV": {"O": -1.1}, "in_equilibrium_with": ["the phases into which the crystal would decompose, in its place", "O₂ gas at 1000 K and 1 bar"], "adds_to_formation_energy_eV": 0.76}}, "ground_state": {"method": "r²SCAN", "program": "our DFT code", "energy_above_hull_meV_per_atom": 6, "magnetic_order": "none"}, "notes_on_the_results": {"notes": ["Charges from +2 to 0 were calculated, in a supercell of 84 atoms whose images lie 9.9 Å apart. There, at one mean-value k-point, away from Γ, VASP relaxed eight defect structures with PBEsol, and then, with r²SCAN, the best at each charge that the defect held. A relaxation stops, often at its first step in the second functional, once it is predicted to gain under 4 meV more in the first or 8 meV in the second, and that gain is counted. One that runs out of steps may have up to 50 meV left. The size correction (after Kumagai and Oba) uses a static permittivity of 7.2 to 14.0 by axis. Of two sites it is on the one that is lowest at a charge of +2, by 0.11 eV in PBEsol. Its other charges were started only there, and on another site its levels may differ. Of the seven sites that O has, only three were calculated.", "Aligned by the mean electrostatic potential, HSE06's valence-band top lies 0.96 eV below r²SCAN's, and its conduction-band bottom 0.51 eV above r²SCAN's, whose gap is 4.15 eV with the supercell's settings. Unless it is said below, a deep level stays put while those edges move, so its depth changes by that edge's shift.", "The level (+2/0) takes more than one electron at once (negative U), and there the charge +1 lies 0.22 eV higher.", "At a charge of +2, one S atom nearby moves 1.2 Å away from the site, and then has 4 O at 1.43 to 1.70 Å. At a charge of 0, its nearest S (at first 1.46 Å away) moves about 0.3 Å inwards.", "These energies put the crystal 6 meV per atom above its competing phases of other formulas, which is within the functional's error, so it is taken as level with them, which narrows the chemical potentials' range or fixes them.", "At a charge of +2 the defect can capture an electron from the conduction-band bottom, which frees 3.59 eV. Its luminescence isn't settled, since with the atoms held the charge of +1 didn't stay on the defect, so these numbers are only for information. The atoms then move, by 11.5 amu^½ Å in mass-weighted distance, and give 3.30 eV to phonons, so the emission peaks at 0.29 eV. Of that relaxation, 0.20 eV is the correction for the cell's size, mostly for the ions' polarisation beyond it. The motion and its forces are only those within the cell. By the forces that set off that motion, the phonons' mean energy is 6 meV, and so the Huang–Rhys factor is 570. That makes the band 0.33 eV wide at half its height in the cold, and 0.98 eV at 300 K. The two states' parabolas cross 0.01 eV up, which is the classical barrier to capture without light. Any error in HSE06's gap passes into these energies. This capture is at the level (+2/+1), 2.03 eV above the valence-band top and 3.59 eV below the conduction-band bottom. That isn't among the levels above, since the state at a charge of +1 misses being stable by 0.22 eV where it comes nearest. In that state, with one unpaired electron and 91% of the atoms' spin on one S and three O, its nearest S (at first 1.46 Å away) moves by under 0.05 Å on average.", "It didn't settle on every site, so a lower one may have been missed. No run was made at a negative charge, since the search stops where PBEsol shows no level of the defect's own for more electrons, so such a state isn't ruled out.", "O₂ is taken as no richer than at 1000 K and 1 bar, and all else is at 0 K. With the Fermi level less than 1.32 eV above the valence-band top its energy is below zero, so it would form until it had pushed the Fermi level back.", "Only the nearest neighbours are listed, so longer bonds may be left out. HSE06 often makes so wide a gap too narrow, by a few tenths of an eV or, in the widest, by over 2 eV, so levels may lie further from one edge or both than is given, and one just inside the true gap may be missed. The edges' error also passes into the formation energies of charged states, and of those with a shallow or localised carrier."]}, "run_times": {"this_property": ["Our DFT code, r²SCAN single point (28 atoms, 36 k-points): 11 s on 4 vCPUs (AMD EPYC).", "Our DFT code, HSE06 single point (28 atoms, 20 k-points): 59 s on 16 vCPUs (AMD EPYC).", "Our DFT code, r²SCAN single point with band energies (28 atoms, 64 k-points, bands at 4 k-points): 9 s on 16 vCPUs (AMD EPYC).", "Our DFT code, r²SCAN DFPT Γ-point phonons, permittivity and Born charges with their ground state (28 atoms, 36 k-points, further k-points of its own for the field's response): 91 s on 16 vCPUs (AMD EPYC).", "pydefect, finite-size charge corrections, 10 runs: 2 to 3 s each on 4 vCPUs (AMD EPYC), summing to 26 s.", "Its runs, timed or not, include those on the perfect crystal, and any on an element, but not those behind its hull of competing phases."]}}